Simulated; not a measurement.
{"material": "amorphous Ge₄₆Te₅₄ oxide", "nominal_atomic_percent": {"Ge": 15.33, "O": 66.67, "Te": 18.0}, "how_its_cells_were_made": "The learned potential PET-MAD-S 1.6 cooled 6 melts of about 100 atoms (starting temperature 3200 to 3700 K) at 70 to 81 K/ps, with its pressure corrected to DFT's, to 45% of their starting temperature, and then to 300 K in a few ps. VASP, in r²SCAN+rVV10 without spin, then relaxed each glass's atoms and volume at 0 K. Springs kept the hot anions from pairing. So fast a quench leaves more disorder than a real glass has, and the composition may really crystallise or unmix.", "cell": "Number 1 of 6. One cell's values scatter about the glass's.", "atoms_in_the_cell": {"Ge": 15, "O": 66, "Te": 18}, "structure": {"method": "A learned potential's quench, last relaxed in r²SCAN+rVV10 by our DFT code.", "cubic_cell_side_angstrom": 11.435, "positions_angstrom": {"Ge": [[10.39, 8.24, 4.73], [6.18, 11.21, 1.64], [4.17, 5.89, 8.59], [8.42, 3.61, 3.58], [8.88, 0.4, 3.33], [3.59, 9.68, 0.07], [0.63, 1.41, 3.55], [4.49, 2.01, 0.37], [5.25, 8.71, 9.3], [0.69, 7.77, 8.92], [2.42, 1.68, 9.51], [7.1, 1.1, 10.56], [11.32, 4.11, 4.81], [0.26, 4.99, 7.75], [0.57, 9.57, 6.64]], "O": [[1.54, 0.44, 2.11], [1.87, 0.67, 4.63], [0.88, 9.4, 8.4], [10.06, 8.41, 2.71], [11.22, 11.15, 6.59], [3.9, 7.94, 0.34], [3.63, 2.67, 8.6], [8.25, 5.61, 9.81], [6.31, 7.85, 10.4], [9.12, 1.17, 6.95], [3.6, 2.62, 3.81], [3.57, 5.16, 7.09], [7.14, 0.84, 8.81], [3.03, 9.74, 3.55], [10.42, 0.92, 9.22], [10.75, 8.34, 6.49], [6.13, 6.33, 6.42], [4.43, 0.23, 5.38], [3.46, 0.99, 10.76], [7.47, 3.93, 2.18], [10.46, 7.38, 9.24], [8.02, 0.13, 1.86], [4.51, 10.43, 1.31], [1.89, 10.11, 0.1], [10.58, 4.65, 9.09], [0.38, 9.4, 4.52], [3.46, 3.26, 0.99], [1.55, 4.54, 4.53], [4.17, 9.94, 9.87], [8.63, 1.77, 11.01], [4.09, 7.69, 5.14], [1.05, 2.34, 10.36], [5.4, 1.39, 1.75], [7.77, 6.44, 0.9], [10.69, 4.76, 6.32], [1.38, 3.65, 7.66], [3.16, 5.34, 9.88], [5.28, 5.7, 0.75], [6.48, 9.01, 5.4], [1.71, 7.68, 10.36], [1.2, 6.46, 7.83], [9.42, 4.34, 0.28], [1.09, 7.37, 1.76], [6.31, 7.02, 3.59], [11.18, 6.67, 4.2], [10.95, 11.37, 0.1], [7.4, 4.19, 4.92], [4.2, 7.61, 8.39], [2.26, 9.14, 6.2], [8.72, 10.47, 4.42], [5.83, 5.37, 8.95], [11.3, 2.32, 4.93], [1.66, 0.8, 8.17], [8.39, 1.92, 4.07], [8.67, 7.91, 4.92], [0.66, 5.29, 11.11], [5.86, 2.36, 10.72], [1.03, 2.86, 2.52], [5.25, 3.33, 6.44], [10.01, 4.34, 3.6], [6.59, 11.04, 11.29], [6.72, 11.41, 6.45], [10.61, 0.55, 2.92], [6.29, 9.44, 8.09], [7.79, 4.08, 7.62], [6.08, 10.5, 3.28]], "Te": [[7.5, 8.99, 3.75], [5.95, 7.4, 0.86], [10.65, 1.78, 10.96], [7.03, 2.9, 6.31], [5.29, 10.08, 6.38], [3.18, 3.3, 6.86], [7.51, 4.6, 0.35], [10.84, 6.74, 2.29], [8.18, 11.17, 7.68], [5.2, 6.17, 4.81], [10.19, 5.88, 10.57], [2.25, 8.32, 4.48], [0.56, 10.45, 1.4], [2.31, 6.21, 11.42], [7.42, 5.92, 8.06], [3.54, 0.29, 3.72], [2.67, 3.83, 2.78], [11.27, 1.36, 7.51]]}}, "density": {"method": "The volume that VASP's r²SCAN+rVV10 gave after the learned potential's quench.", "known_error": "It was 4% from the measured density (root mean square) in 45 oxide glasses and dense films.", "g_per_cm3": 4.93}, "thermal_conductivity": {"method": "Calculated by the harmonic theory of Allen and Feldman, in r²SCAN+rVV10 without spin, by our plane-wave PAW DFT code. That relaxed the cell's atoms again at its volume, to 0.003 eV/Å, and found its force constants by perturbation theory, at 500 eV and Γ. They were interpolated to 4×4×4 wavevectors, with the long-ranged forces of the Born charges. A mode's diffusivity sums its couplings to the others by the heat flux, and we gave that sum's delta function a Gaussian's standard deviation of 1 meV, which is four spacings of the lower half of the modes. The modes have Bose–Einstein statistics, and the structure is frozen at every temperature. Anharmonicity, the long free paths of sound waves, any electrons' heat and a film's interfaces are left out.", "known_error": "It usually reads low, and it failed its check on films. For about 55 bulk oxide glasses at room temperature, it gave a median 0.8 of the measured value, and 0.65 to 1.1 for eight in ten. About a quarter of those were measured as diffusivities, which we multiplied by our own heat capacities. For 19 oxide and nitride films the median was 0.8 too, but that range was 0.5 to 1.6, and it predicted the changes between one laboratory's films no better than assuming none. In–Zn and In–Ga–Zn oxides read 0.45 to 0.75, and no oxide of Hf or Zr could be checked. Other temperatures are nearly unchecked, and the cold values can be much lower still, as Si₃N₄'s was at 100 K.", "at_300_k_w_per_m_k": 0.5, "along_x_y_and_z_at_300_k_w_per_m_k": [0.612, 0.384, 0.504], "by_temperature_w_per_m_k": {"100 K": 0.299, "150 K": 0.378, "200 K": 0.432, "250 K": 0.471, "300 K": 0.5, "400 K": 0.538, "500 K": 0.561, "600 K": 0.574}}, "dielectric_response": {"method": "Perturbation theory in r²SCAN+rVV10 by our DFT code, on a shifted 2×2×2 mesh, with the ions' part from the harmonic modes at Γ. One soft mode can dominate that part in a cell.", "known_error": "These weren't themselves checked against measurements. In 356 oxide cells both constants were a median 2% above those of a method in VASP, whose static constant erred by about 25% against measured oxides. That one was 1.6 to 1.8 times too high for five of nine films with much La or Zr, and only 0.4 to 0.6 of the four highest measured constants, those of Nb₂O₅, SrTa₂O₆, LaLuO₃ and a bismuth borate.", "electronic_dielectric_constant": 3.84, "static_dielectric_constant": 17.2, "mean_born_charges_e": {"Ge": 3.63, "O": -1.98, "Te": 4.25}}, "run_times": ["r²SCAN+rVV10 relaxation, perturbation theory with a field and Allen–Feldman sums in our DFT code (99 atoms): 693 s on 16 vCPUs (AMD EPYC)."]}